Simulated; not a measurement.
{"formula": "Zn3N2", "space_group": "Ia-3", "property": "band gap under pressure", "method": {"name": "r²SCAN, from cells of slightly less and more volume with the shape and atoms relaxed, at 0 K", "program": "our DFT code", "known_error": "In our tests of r²SCAN on nine mostly stiff crystals without moments, the gap's dE/d ln V was on average 1.0 eV from the measured one and its dE/dP 7 meV per GPa, though a soft crystal's error per GPa can be many times that."}, "caution": "The crystal's structure or ground state is in some doubt; see the notes after the results.", "structure": {"cell": {"a": 9.716}, "sites": [["Zn", "48e", 0.0997, 0.1484, 0.6234], ["N", "8a", 0, 0, 0], ["N", "24d", 0.2706, 0, 0.25]], "relaxed_in": "r²SCAN", "starting_structure": "a calculated one from the Materials Project"}, "values": {"gap_slope_with_pressure_meV_per_GPa": 22.6, "gap_slope_with_log_volume_eV": -3.44, "least_direct_gap_slope_with_log_volume_eV": -3.44, "hydrostatic_bulk_modulus_GPa": 152}, "ground_state": {"method": "r²SCAN", "program": "our DFT code", "energy_above_hull_meV_per_atom": 0, "band_gap_eV": 0.12, "magnetic_order": "none"}, "notes_on_the_results": {"notes": ["With 1% less and more volume (steps of 0.01 in ln V), and the shape and atoms relaxed, the pressure changes by +1.55 and −1.49 GPa, which is a bulk modulus of 152 GPa.", "The r²SCAN gap changes by +34 meV when squeezed and by −34 meV when stretched, so dE/d ln V is −3.44 eV and dE/dP is 22.6 meV per GPa.", "The gap stays direct, so the least direct gap has nearly the same slope.", "The remaining notes are on the crystal's structure and ground state.", "Only estimates put some other structures of this formula higher, so one may still be lower. They rest partly on a stored DFT result in ABINIT's r²SCAN, shifted by a fit to the scale of our DFT code's r²SCAN, and partly on a structure that a learned potential relaxed, and DFT didn't.", "In r²SCAN, a gap as narrow as this crystal's is often half the real one, or less."]}, "run_times": {"this_property": ["Our DFT code, r²SCAN relaxation in a fixed cell, 3 runs (40 atoms, 5×5×5 k-mesh): from 11 s (1 step) to 17 s (3 steps) on 16 vCPUs (AMD EPYC), summing to 44 s.", "Our DFT code, r²SCAN single point with band energies, 3 runs (40 atoms): from 10 s (4×4×4 k-mesh, bands at 23 k-points) to 21 s (5×5×5 k-mesh, bands at 35 k-points) on 16 vCPUs (AMD EPYC), summing to 45 s.", "Together these used 24 vCPU-minutes."]}}